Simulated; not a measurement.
{"formula": "SrPtAu", "space_group": "Imma", "property": "Bader charges", "method": {"name": "r²SCAN, with Bader's analysis of the density", "program": "our DFT code", "known_error": "In our tests on over 100 crystals, our DFT code's and VASP's mean charges of an element differed by 0.01 e in the median, and by about 0.3 e at most, in perchlorates, where our DFT code's match a calculation with all the electrons."}, "notes": ["A Bader charge is not an oxidation state: in a salt it's usually smaller, and in an alloy it also counts how the atoms share the space.", "Our own script averages the atoms' charges, and gives any maximum of the density on a bond between two like atoms of a non-metal or metalloid to those atoms.", "Electrons between the atoms, as in an electride, count as an atom's unless the density has a maximum there.", "The values leave out spin–orbit coupling."], "structure": {"cell": {"a": 5.622, "b": 5.69, "c": 7.926}, "sites": [["Sr", "4e", 0, 0.25, 0.6286], ["Pt", "4a", 0, 0, 0], ["Au", "4c", 0.25, 0.25, 0.25]], "relaxed_in": "r²SCAN", "starting_structure": "a calculated one from the Alexandria database"}, "values": {"mean_charges_e": {"Sr": 1.37, "Pt": -0.79, "Au": -0.58}, "mean_basin_volumes_Å3": {"Sr": 17.6, "Pt": 23.3, "Au": 22.5}}, "ground_state": {"method": "r²SCAN", "program": "our DFT code", "energy_above_hull_meV_per_atom": 68, "magnetic_order": "none"}, "run_times": {"this_property": ["Our DFT code, r²SCAN single point with Bader charges (6 atoms, 9×9×9 k-mesh): 23 s on 4 vCPUs (AMD EPYC)."]}}